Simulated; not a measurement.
{"formula": "GdBr2F", "space_group": "P6_3/mmc", "property": "refractive index and optical absorption", "method": {"name": "r²SCAN+rVV10 by independent particles, moved to HSE06's gap, without excitons, local fields, phonons or spin–orbit coupling", "program": "dft", "known_error": "We have no test on magnets, and in our tests on 54 other crystals with direct gaps over 1.2 eV, it missed the refractive index measured below the gap by 3% on average."}, "notes": ["In a magnet one shift for all transitions is crude, and those within an ion's own shell, which colour many such crystals, are missing. Local fields would lower the index and the absorption most for light polarised perpendicular to its layers. In our tests on four layered semiconductors, that index less the one within the layers was 0.2 to 0.6 too high, so a large birefringence may be half the real one, and a small one many times too small or of the wrong sign. r²SCAN+rVV10 misplaces the f levels of Gd, so the transitions from or to them are unreliable.", "The onsets rest on HSE06's gap, which is too narrow in such halides, and leave out excitons, which lower a real edge and so take back part of that error. In our tests on five, that gap lay from 1.5 eV under the measured edge of absorption to 0.3 above it.", "The remaining notes are on the crystal's structure and ground state.", "The gap of a halide in r²SCAN+rVV10 is typically 25 to 35% too narrow, by our tests.", "r²SCAN+rVV10 can choose the wrong magnetic order, or give one to a crystal that really has none."], "caution": "The crystal's structure or ground state is in some doubt; see the notes after the results.", "values": {"refractive_index_at_long_wavelengths": 1.89, "electronic_permittivity": 3.57, "refractive_index_at_589_nm": 1.92, "refractive_index_at_589_nm_by_polarisation": {"across c": 1.93, "along c": 1.92}, "birefringence_at_long_wavelengths": 0.006, "birefringence_at_589_nm": 0.006, "abbe_number": 36, "onset_of_direct_absorption_at_1_per_μm_eV": 4.76, "onset_above_band_gap_eV": 0.07, "onset_of_direct_absorption_at_10_per_μm_eV": 5.17, "direct_absorption_at_589_nm_per_μm": 0, "efficiency_of_an_ideal_solar_cell_0.5_μm_thick_by_direct_absorption_percent": 0.0}, "structure": {"cell": {"a": 4.011, "c": 13.957}, "sites": [["Gd", "2b", 0, 0, 0.25], ["Br", "4f", "1/3", "2/3", 0.6117], ["F", "2c", "1/3", "2/3", 0.25]], "relaxed_in": "r²SCAN+rVV10", "starting_structure": "a guess, made by putting other elements into another crystal's structure, and relaxing or resizing it with learned potentials"}, "ground_state": {"method": "r²SCAN+rVV10", "program": "dft", "energy_above_hull_meV_per_atom": 0, "magnetic_order": "ferromagnetic", "kind_of_order_is_decided_in_this_method": false}, "notes_on_the_results": {"notes": ["Every transition is moved up by 1.32 eV, which makes the least direct gap 4.70 eV, as in HSE06. That is also its band gap.", "The transition across r²SCAN+rVV10's least direct gap, at Γ, is forbidden or nearly so: its Kane energy 2|p|²/m is under 0.01 eV. The first transition at that point whose mean Kane energy is 1 eV or more lies 0.87 eV higher.", "The polarisations' onsets lie close together: their spread, from where one reaches 1 per μm to where all do, is 0.07 eV.", "Up to 12 eV, the mean ε₂, smoothed by 0.1 eV, has peaks of 0.92 at 5.9 eV, 6.1 at 7.9 eV and 6.7 at 8.7 eV.", "The remaining notes are on the crystal's structure and ground state.", "The magnetic order is undecided, since the lowest states are too close to rank with confidence."]}, "run_times": {"this_property": ["HSE06 single point with band energies (8 atoms, 50 k-points, bands at 5 k-points, spin-polarised): 26 s on 16 vCPUs (Intel Xeon).", "r²SCAN+rVV10 single point with independent-particle optics (8 atoms, 243 k-points, 107 bands, k·p interpolation between the k-points, spin-polarised): 3.2 min on 4 vCPUs (Intel Xeon).", "r²SCAN+rVV10 single point with independent-particle optics (8 atoms, 243 k-points, 1 k-point for the optics, 41 empty bands, spin-polarised): 2.0 min on 4 vCPUs (Intel Xeon).", "Together these used 28 vCPU-minutes."]}}